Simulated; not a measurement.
{"formula": "Sr2Zn2Si3", "space_group": "Cmcm", "property": "optical response and colour of a metal", "method": {"name": "r²SCAN", "program": "dft", "known_error": "In our tests on 21 metals, its reflectance near 633 nm missed the measured one by 4 percentage points in the median, but by 19 to 28 in copper, TiN and AuAl₂, and in an earlier test by 38 in VN."}, "notes": ["The spectrum is that of independent particles, without local fields or spin–orbit coupling. The free electrons' damping isn't calculated, but taken as 0.1 eV. The transitions between bands are smeared by 0.1 eV, and their lifetimes, which would smooth peaks and dips, are left out.", "A reflectance is a flat surface's at normal incidence, and the colour is that of its mirror reflection in daylight. They and ε are means over polarisations. The film is free-standing and has that mean ε, and the sunlight is AM1.5G. The sphere is far smaller than the wavelength, and a value for a range is a mean over photon energy.", "The lowest plasmon is taken as the first energy at which ε₁ rises through zero with an ε₂ under 2, or under 5 if that zero is sharp. The strongest peak of energy loss can lie far higher. Over 8 eV ε₁ often grazes zero, so the plasmon can be many eV wide, and another zero could have counted. Its energy hasn't been tested against measurement."], "values": {"unscreened_plasma_energy_of_free_electrons_eV": 2.44, "least_unscreened_plasma_energy_over_polarisations_eV": 1.38, "polarisation_of_plasmon_and_onset": "along a", "lowest_plasmon_eV": 13.43, "interband_onset_eV": null, "reflectance_percent": {"450 nm": 53, "550 nm": 49, "633 nm": 46, "650 nm": 47}, "permittivity_at_633_nm": {"ε1": 12, "ε2": 16}, "interband_ε2": {"0.5 eV": 29, "0.75 eV": 20, "1 eV": 14, "1.25 eV": 13, "1.5 eV": 15, "2 eV": 16, "3 eV": 20, "5 eV": 6.6}, "colour_CIELAB": {"L*": 76, "a*": -2, "b*": -4, "C*": 4}, "sunlight_absorbed_by_an_opaque_piece_percent": 49, "daylight_through_a_10_nm_film_percent": 21, "width_of_hyperbolic_range_eV": 0.26, "absorption_of_a_small_sphere_in_water_um2_per_um3": {"400 to 700 nm": 11, "700 to 1350 nm": 5.6}, "mean_interband_ε2_from_800_to_2500_nm": 17}, "structure": {"cell": {"a": 4.737, "b": 18.453, "c": 6.77}, "sites": [["Sr", "4c", 0, 0.0507, 0.25], ["Sr", "4c", 0, 0.8419, 0.25], ["Zn", "8f", 0, 0.3156, 0.5601], ["Si", "4c", 0, 0.224, 0.25], ["Si", "8f", 0, 0.4422, 0.0756]], "relaxed_in": "r²SCAN", "starting_structure": "a calculated one from the Alexandria database"}, "ground_state": {"method": "r²SCAN", "program": "dft", "energy_above_hull_meV_per_atom": 98, "magnetic_order": "none"}, "notes_on_the_results": {"notes": ["The free electrons' plasma energy is 2.44 eV (3.5 along a, 1.4 along b and 1.9 along c). The plasmon is given for light polarised along a, where the crystal conducts best. That polarisation's ε₁ first rises through zero at 1.26 eV, but with an ε₂ of 13 that is too damped to count as a plasmon. The lowest zero that is sharp, or has little loss, is the plasmon at 13.43 eV.", "Up to 8 eV, the mean ε₂ of the transitions between bands has a local peak of 25 at 2.5 eV. For light polarised along a, the ε₂ of the transitions between bands is already over 1 at 0.3 eV, the lowest energy that is looked at, so no onset is given. A clear window, in which it stays under 1 just above the plasmon, is looked for only where the plasmon lies under 5 eV.", "At 633 nm, depending on the polarisation, it reflects 44% along a, 49% along b and 46% along c, a contrast of 4 points by the unrounded values.", "The absorption of a small sphere of it in water has no strong, clear peak between 0.5 and 5 eV, but rises to 78 μm² per μm³ by 5 eV. The sphere's plasmon needs ε₁ near −3.5 and a small ε₂.", "From 0.41 eV to 0.67 eV the crystal is hyperbolic: ε₁ is negative for one polarisation and positive for another, and in both larger in size than ε₂. The loss matters least at 0.52 eV, where ε is −84 + 46i along a, 28 + 22i along b and −5.0 + 26i along c. Its lower end is set by the positive ε₁, and just beyond it ε is 22 + 23i along b. Its upper end is set by the positive ε₁, and just beyond it ε is 28 + 28i along b."]}, "run_times": {"this_property": ["r²SCAN single point with independent-particle optics (14 atoms, 216 k-points, 108-point k-mesh for the optics, 162 bands, k·p interpolation between the k-points): 74 s on 4 vCPUs (AMD EPYC)."]}}